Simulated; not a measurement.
{"defect": "Si in place of Hf", "place": "3.4 Å from the electrode's outer plane at interface 1, in the monoclinic HfO₂", "stack": "monoclinic HfO₂(010) between TiN(001) electrodes with 7.5 more O per nm²", "series": ["Si in place of the oxide's cation, in a stack of monoclinic HfO₂(010) between TiN(001) electrodes with 7.5 more O per nm², by its depth", "Impurities in place of the oxide's cation at interface 1, in a stack of monoclinic HfO₂(010) between TiN(001) electrodes with 7.5 more O per nm², by the element", "Si in place of the oxide's cation at the interface, for monoclinic HfO₂ between electrodes, by the electrode"], "model": "The clean cell has 304 atoms and an area of 107 Å², with sides of 10.6 and 10.7 Å. It repeats the electrode and the oxide with no vacuum, so it's a shorted capacitor with two interfaces, whose outer planes of metal are 21.9 Å apart. The electrode is 5 atomic planes of rock-salt TiN(001). It's strained by +2.5% and −3.0% in the plane, to fit the oxide, which has r²SCAN's lattice. The oxide has 8 O atoms beyond its formula for each interface. From interface 1 to 2, its planes of 8 cations have 16, 16, 16, 16, 16, 16, 16 and 16 O atoms before, between and after them. The learned potential PET-MAD annealed its faces from 2200 K, with springs that kept the electrode whole and the layers from mixing. r²SCAN took the lowest of 3 such stacks, tried 14 local disturbances on it (none of the last round lowered it by over 0.06 eV), and relaxed its atoms and period. It is one model, and a real interface has many structures.", "method": "Plane-wave PAW DFT, with waves that fade out about a cutoff of 510 eV and end at 561, a shifted 2×2×1 k-mesh and 0.2 eV of Gaussian smearing, extrapolated to none. The meta-GGA r²SCAN relaxed all the atoms. The screened hybrid HSE06, the meta-GGA LAK and the GGA PBEsol are single points on its structures. Each functional's last run had a search for lower electronic states, and a free spin unless a note says otherwise. A hybrid gives the oxide the widest gap of these, and is the least suited to the metal. The learned potential PET-MAD relaxed 25 starts at this site. r²SCAN relaxed 3 of the resulting forms. Before r²SCAN's lowest form was chosen, another learned potential relaxed 64 distortions of the best so far, and r²SCAN relaxed 2 of the new forms that it gave. The lattice is the clean stack's. Every formation energy includes r²SCAN's step to a 4×4×1 mesh, which is −0.00 eV. The oxide's band edges are its bulk's in the same functional, lined up by the potential at its inner atoms. The cell is neutral, so any charge on the defect comes from the electrodes, whose Fermi level sets it. Every value is for this cell's 9.4 × 10¹³ defects per cm², with no correction to a lone defect. Inside the oxide that density favours smaller charges, lowers a positive defect's levels and raises a negative one's. No value has vibrations or temperature.", "known_errors": "Against 10 measured barriers for electrons, in stacks with stoichiometric interfaces, HSE06 was 1.34 eV off on average (42% of their size), mostly too low. That failed our check, as it did no better between like cases than predicting no change. Against 8 measured barriers for electrons, in stacks with oxidised interfaces, HSE06 was 0.80 eV off on average (25% of their size), mostly too low. That failed our check, as it did no better between like cases than predicting no change. A defect's shift of the barrier had the measured sign in 9 of 9 cases in HSE06, as a median over sites, though 7 of those medians were under 0.1 eV. No formation energy or size of a shift was checked. Where this model's barriers differ from a real gate's, a defect inside the oxide can take another charge there, and its energy differs by about its charge times that. In r²SCAN, doubling the cell's area (at one k-point) lowered the formation energies of charged defects inside the oxide by 0.07 to 0.21 eV in HfO₂ (four cases, averaging 3.5% of their mean size) and by 0.4 to 0.5 eV in SiO₂ (three, 23%). It moved two in amorphous Al₂O₃ by −0.1 and +0.7 eV, the second of which had rebuilt the small cell's glass, and two at an interface by up to 0.06 eV. A harder search, from other random starts, agreed within 0.02 eV in 22 of 23 sampled cases, and lowered one O vacancy in a glass by 1.4 eV (23%). Both used only PET-MAD. Further starts from another learned potential lowered 5 of 50 cases by over 0.1 eV, by a median of 0.4 eV (19%) and up to 4.8, and the method says whether this case had those. No search annealed, so a lower form can still be missed, above all in a glass.", "notes": ["In r²SCAN the bonding also changed over 5 Å from the defect (N99–Ti103 and N100–Ti103), which is particular to this model, and the bands' shifts include that dipole.", "The barrier's shift is this form's, and not the defect's in general. In r²SCAN another form, in which no atom has left its site, is 0.26 eV higher, and at this cell's density shifts it by +0.06 eV instead of −0.14."], "conventions": "A formation energy exchanges atoms with Si and hcp Hf. A solid element has its r²SCAN structure and no spin, and a hybrid's energy for a metal is a doubtful zero. Edges and peaks count from the Fermi level, and the near atoms' places from the defect, with z rising through the oxide from interface 1 to 2. The barrier runs from the Fermi level to the oxide's conduction edge. The bands' shift fades towards a far electrode because the two are shorted. The barrier's shift follows that of the bands back to the nearer interface, and a positive one raises the electrode's effective work function. A peak is one in the density of Kohn–Sham states on the oxide's atoms near the defect, between −5 and +2.8 eV, and isn't a charge transition level. An orbital of both spins that lay wholly on those atoms would count as two states.", "the_site_in_the_clean_stack_in_r²SCAN": [{"atom": "Hf130", "bonds_angstrom": ["O 2.04", "O 2.06", "O 2.08", "O 2.09", "O 2.10", "O 2.17", "O 2.35"], "bader_charge": 2.7}], "electron_barrier_of_the_clean_interface_eV": {"HSE06": 2.23, "LAK": 2.04, "r²SCAN": 1.93, "PBEsol": 1.67}, "agreement_of_the_functionals": {"formation_energy": "the same sign in all, with a spread of 0.34 eV, or 10% of its mean size", "shift_of_the_barrier": "the same sign in all, with a spread of 0.01 eV, or 7% of its mean size"}, "relaxed_structure": {"r²SCAN": {"bonds_angstrom": {"Si305": {"O126": 1.71, "O138": 1.72, "O146": 1.73, "O293": 1.74, "O142": 1.78}}, "new_bonds_between_host_atoms_angstrom": {"N99–Ti103": 2.45, "N100–Ti103": 2.25}, "broken_bonds_angstrom": {"N100–Ti112": 2.8}, "largest_move_of_a_host_atom_angstrom": {"within 5 Å": 0.35, "beyond": 0.4}, "near_atoms_angstrom": {"Si305": [0.0, 0.0, 0.0], "O126": [0.84, 0.91, -1.18], "O138": [0.02, 1.49, 0.86], "O146": [1.19, -0.83, 0.93], "O293": [-0.36, -1.08, -1.31], "O142": [-1.27, -0.76, 0.99], "O296": [2.11, -1.24, -1.69], "Ti118": [0.96, -0.12, -2.86], "O124": [-2.68, -0.55, -1.4], "Hf134": [1.63, 2.62, -0.26], "Hf156": [-0.12, -2.3, 2.08], "O292": [-1.98, 2.0, -1.58], "O150": [2.8, 1.52, 1.11], "O149": [-2.64, 1.73, 1.36], "Hf135": [-2.77, -2.04, 0.07], "Hf136": [2.54, -2.36, -0.07], "Ti119": [-1.5, -1.64, -2.8]}}}, "other_minima_without_the_electronic_search": {"r²SCAN": [{"eV_higher": 0.26, "bonded_to": "five O"}]}, "electrons": {"HSE06": {"oxide_edges_nearest_the_defect_in_the_clean_stack_eV": {"valence": -3.45, "conduction": 2.23}, "those_edges_as_the_layer_of_defects_shifts_them_eV": {"valence": -3.51, "conduction": 2.17}, "peaks_that_it_adds_in_that_gap": [{"eV": -3.08, "state": "filled", "states_on_the_near_atoms": 0.5, "mostly_on": ["O292", "O296"]}], "bader_electrons_gained_by_the_electrode": 0.01, "bader_charges": {"Si305": 3.3, "O126": -1.44, "O138": -1.5, "O146": -1.54, "O293": -1.4, "O142": -1.51}, "their_changes_from_the_clean_stack": {"O126": -0.16, "O138": -0.14, "O146": -0.18, "O293": -0.22, "O142": -0.11}, "spin_on_the_near_atoms_muB": 0.05, "shift_of_the_oxide's_bands_eV_by_distance_from_that_interface": {"5 Å": -0.06, "9 Å": -0.09, "12 Å": -0.08, "15 Å": -0.06, "18 Å": -0.04}}, "LAK": {"oxide_edges_nearest_the_defect_in_the_clean_stack_eV": {"valence": -2.76, "conduction": 2.04}, "those_edges_as_the_layer_of_defects_shifts_them_eV": {"valence": -2.83, "conduction": 1.97}, "peaks_that_it_adds_in_that_gap": [{"eV": -2.43, "state": "filled", "states_on_the_near_atoms": 0.6, "mostly_on": ["O292", "O296"]}], "bader_electrons_gained_by_the_electrode": 0.01, "bader_charges": {"Si305": 3.34, "O126": -1.44, "O138": -1.51, "O146": -1.55, "O293": -1.4, "O142": -1.52}, "their_changes_from_the_clean_stack": {"O126": -0.16, "O138": -0.15, "O146": -0.18, "O293": -0.22, "O142": -0.12}, "spin_on_the_near_atoms_muB": 0.0, "shift_of_the_oxide's_bands_eV_by_distance_from_that_interface": {"5 Å": -0.07, "9 Å": -0.1, "12 Å": -0.08, "15 Å": -0.06, "18 Å": -0.04}}, "r²SCAN": {"oxide_edges_nearest_the_defect_in_the_clean_stack_eV": {"valence": -2.65, "conduction": 1.93}, "those_edges_as_the_layer_of_defects_shifts_them_eV": {"valence": -2.72, "conduction": 1.86}, "peaks_that_it_adds_in_that_gap": [{"eV": -2.33, "state": "filled", "states_on_the_near_atoms": 0.6, "mostly_on": ["O292", "O296"]}], "bader_electrons_gained_by_the_electrode": 0.01, "bader_charges": {"Si305": 3.31, "O126": -1.42, "O138": -1.49, "O146": -1.53, "O293": -1.38, "O142": -1.5}, "their_changes_from_the_clean_stack": {"O126": -0.17, "O138": -0.15, "O146": -0.19, "O293": -0.23, "O142": -0.12}, "spin_on_the_near_atoms_muB": 0.0, "shift_of_the_oxide's_bands_eV_by_distance_from_that_interface": {"5 Å": -0.07, "9 Å": -0.1, "12 Å": -0.08, "15 Å": -0.06, "18 Å": -0.04}}, "PBEsol": {"oxide_edges_nearest_the_defect_in_the_clean_stack_eV": {"valence": -2.3, "conduction": 1.67}, "those_edges_as_the_layer_of_defects_shifts_them_eV": {"valence": -2.36, "conduction": 1.61}, "peaks_that_it_adds_in_that_gap": [{"eV": -2.02, "state": "filled", "states_on_the_near_atoms": 0.6, "mostly_on": ["O292", "O296"]}], "bader_electrons_gained_by_the_electrode": 0.01, "bader_charges": {"Si305": 3.21, "O126": -1.37, "O138": -1.43, "O146": -1.48, "O293": -1.32, "O142": -1.45}, "their_changes_from_the_clean_stack": {"O126": -0.17, "O138": -0.15, "O146": -0.19, "O293": -0.22, "O142": -0.12}, "spin_on_the_near_atoms_muB": 0.0, "shift_of_the_oxide's_bands_eV_by_distance_from_that_interface": {"5 Å": -0.07, "9 Å": -0.09, "12 Å": -0.08, "15 Å": -0.06, "18 Å": -0.04}}}, "run_times": ["search of the defect's forms with the learned potential PET-MAD (304 atoms): 514 s on 16 vCPUs (AMD EPYC).", "relaxation with r²SCAN, 6 runs (304 atoms): 142 to 1,945 s each on 16 vCPUs (AMD EPYC, Intel Xeon, Intel Xeon 6975P-C).", "single point with r²SCAN, 3 runs (304 atoms): 328 to 1,262 s each on 32 vCPUs (AMD EPYC).", "relaxations with a learned potential, and not DFT (304 atoms): 16 s on one shared H100.", "single point with r²SCAN (304 atoms): 25 s on one H100.", "relaxation with r²SCAN (304 atoms): 29 s on one H100.", "single point with HSE06 (304 atoms): 545 s on one H200.", "single point with HSE06 (304 atoms): 685 s on one H100.", "single point with LAK (304 atoms): 719 s on 32 vCPUs (AMD EPYC).", "single point with LAK (304 atoms): 57 s on one H100.", "single point with PBEsol (304 atoms): 434 s on 32 vCPUs (AMD EPYC).", "single point with PBEsol (304 atoms): 39 s on one H100."]}